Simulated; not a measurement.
{"formula": "Sr6AgN", "space_group": "C2/m", "property": "plasma frequency and Fermi velocity", "method": {"name": "r²SCAN+rVV10", "program": "The DFT code and BoltzTraP2 26.3.1", "known_error": "In our tests on 28 metals, its plasma frequencies missed the measured ones by 13% in the median and were mostly too high, most of all in the magnets Fe and FeSn, at 1.7 and 2.6 times the measured."}, "notes": ["BoltzTraP2 interpolated the bands from 1412 irreducible k-points. The sums over the Fermi surface are at 300 K, without spin–orbit coupling. The plasma frequency is Drude's, unscreened. All electrons are taken to have one mean free path λ, which isn't calculated. Correlations that make electrons heavier are left out.", "These are the figures of the magnetic order that is given, and can change much with that order."], "caution": "The crystal's structure or ground state is in some doubt; see the notes after the results.", "values": {"plasma_frequency_eV": 2.03, "rms_fermi_velocity_1e5_m_per_s": 3.24, "resistivity_times_mean_free_path_1e-16_ohm_m2": 41.8, "lowest_plasma_frequency_eV": 1.41, "highest_plasma_frequency_eV": 2.54, "resistivity_times_mean_free_path_along_best_axis_1e-16_ohm_m2": 27.3, "resistivity_times_mean_free_path_along_worst_axis_1e-16_ohm_m2": 75.7, "spin_polarisation_of_current_percent": -7}, "structure": {"cell": {"a": 7.521, "b": 12.272, "c": 7.084, "beta": 105.81}, "sites": [["Sr", "4i", 0.2497, 0, 0.6933], ["Sr", "8j", 0.1845, 0.348, 0.7381], ["Ag", "2a", 0, 0, 0], ["N", "2d", 0, 0.5, 0.5]], "relaxed_in": "r²SCAN+rVV10", "starting_structure": "a calculated one from the Alexandria database"}, "ground_state": {"method": "r²SCAN+rVV10", "program": "dft", "energy_above_hull_meV_per_atom": 65, "magnetic_order": "ferromagnetic", "kind_of_order_is_decided_in_this_method": false}, "notes_on_the_results": {"notes": ["The plasma frequency is 2.54 eV at 6° from the normal to the ab plane, 1.99 at 6° from a and 1.41 along b, with a root mean square of 2.03.", "The resistivity times λ is 27.3 × 10⁻¹⁶ Ω m² at 5° from the normal to the ab plane, 45.4 at 5° from a and 75.7 along b, with a harmonic mean of 41.8.", "The mean plasma frequency is 1.39 eV for the majority spin and 1.49 eV for the minority spin, which add in squares. In these sums the two spins have 0.35 and 0.25 states per eV and atom, with root-mean-square velocities of 2.89 and 3.68 × 10⁵ m/s. With one relaxation time, the current's spin polarisation is 7%, in favour of the minority spin.", "The remaining notes are on the crystal's structure and ground state.", "The magnetic order is undecided, since no order with opposed spins was tried. DFT often gives a metal weak moments that the real one lacks, so this one's may not be real."]}, "run_times": {"this_property": ["r²SCAN+rVV10 single point with band energies, 8 runs (8 atoms, 288 k-points, spin-polarised): from 36 s (bands at 706 k-points) to 1.8 min (bands at 320 k-points) on 16 vCPUs, summing to 9.2 min.", "BoltzTraP2, band interpolation and Boltzmann transport, 4 runs (8 atoms, 11 bands): from 3 s (75 irreducible k-points) to 9 s (1,412 irreducible k-points) on 4 vCPUs (Intel Xeon), summing to 18 s.", "Together these used 2.5 vCPU-hours."]}}